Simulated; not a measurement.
{"formula": "C7H18N2", "space_group": "Cmc2_1", "property": "spin–orbit splittings at the band edges", "method": {"name": "r²SCAN with spin–orbit coupling", "program": "dft", "known_error": "In our tests on 11 semiconductors with no atom heavier than tellurium, r²SCAN's split-off energies were typically 5% under the measured ones (in Carrier and Wei, arXiv:cond-mat/0403409), while its gaps are usually too narrow, and its spin splittings have had only one test against measurement (Sakano et al., arXiv:1205.3005)."}, "notes": ["The bands, and so the gap, were made self-consistent with spin–orbit coupling, with no atom moved.", "Coordinates of k are in the reciprocal axes of the conventional cell.", "The remaining notes are on the crystal's structure and ground state.", "In a crystal of molecules, the gap in r²SCAN+rVV10 was typically 35 to 45% narrower than by G₀W₀ in our tests."], "structure": {"cell": {"a": 22.661, "b": 6.306, "c": 5.414}, "sites": [["C", "4a", 0, 0.2123, 0], ["C", "8b", 0.056, 0.2938, 0.1229], ["C", "8b", 0.1125, 0.205, 0.012], ["C", "8b", 0.1675, 0.2808, 0.148], ["H", "4a", 0, 0.0384, 0.0046], ["H", "4a", 0, 0.2567, 0.8039], ["H", "8b", 0.0545, 0.2531, 0.3201], ["H", "8b", 0.0569, 0.4676, 0.1144], ["H", "8b", 0.111, 0.0313, 0.0178], ["H", "8b", 0.1158, 0.2491, 0.8163], ["H", "8b", 0.1624, 0.2471, 0.3457], ["H", "8b", 0.171, 0.4537, 0.1325], ["H", "8b", 0.2315, 0.2263, 0.8848], ["H", "8b", 0.2224, 0.0285, 0.0792], ["N", "8b", 0.2234, 0.1895, 0.0661]], "relaxed_in": "r²SCAN+rVV10", "starting_structure": "a measured one from the Crystallography Open Database"}, "values": {"r²SCAN_gap_without_the_coupling_eV": 5.13, "r²SCAN_gap_with_the_coupling_eV": 5.12, "valence_top_at": "zone-boundary point k = (1, 0, 0)", "conduction_bottom_at": "near k = (0, 0.37, 0.44)", "valence_spin_splitting_meV": 0, "valence_spin_splitting_coefficient_α_eV_Å": "under 0.05", "conduction_spin_splitting_meV": 0}, "ground_state": {"method": "r²SCAN+rVV10", "program": "dft", "energy_above_hull_meV_per_atom": 59, "magnetic_order": "none"}, "notes_on_the_results": {"notes": ["Without the coupling, neither edge is a threefold level that lies clear of the other bands, so no split-off energy is given.", "Spins at the valence edge: the band's two branches lie within 1 meV of each other. Near the zone-boundary point k = (1, 0, 0) they have no splitting that is linear in k, or one with a coefficient under 0.05 eV Å.", "Spins at the conduction edge: the band's two branches lie within 1 meV of each other. The edge lies 0.200 Å⁻¹ from the zone-boundary point k = (0.5, 0.5, 0.5), where time reversal makes them meet, and 10 meV lower than the band there. That is more than the splitting, so the edge has been moved by something else, and no linear coefficient describes it.", "The remaining notes are on the crystal's structure and ground state.", "Its volume ends 10% smaller and its cell's c ends 7% shorter than in the measured structure from which it began. The calculation leaves out thermal and zero-point expansion."]}, "run_times": {"this_property": ["r²SCAN single point (54 atoms, 32 k-points): 14 s on 4 vCPUs (AMD EPYC).", "r²SCAN single point (54 atoms, 96 k-points): 10 s on 16 vCPUs (AMD EPYC).", "r²SCAN single point with band energies, 3 runs (54 atoms, 32 k-points): from 9 s (bands at 47 k-points) to 13 s (bands at 32 k-points) on 16 vCPUs (AMD EPYC), summing to 31 s.", "r²SCAN+SOC single point with band energies (54 atoms, 32 k-points, with a search for the band edges over many further k-points): 65 s on 16 vCPUs (AMD EPYC).", "Together these used 29 vCPU-minutes."]}}